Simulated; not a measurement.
{"formula": "UMnAl2", "space_group": "Cmcm", "property": "relaxed structure and formation energy", "method": {"name": "r²SCAN", "program": "dft", "known_error": "On compounds of Pa to Cm in our tests, with or without rVV10, it missed over 50 measured formation enthalpies by 0.07 to 0.08 eV per atom and 147 volumes by 2.2% on average. Its competing phases and elements may have used any of our builds. Put on one zero, their energies agreed within 0.13 meV per atom in nine of ten, but about one magnetic run in fifty ended in another state."}, "notes": ["A learned potential took the relaxation's first steps, and DFT finished it. No distortion of lower symmetry was looked for, except any that an order of spins or orbitals brings, so the crystal may be unstable against one.", "The values with spin–orbit coupling rest on a further run, with no atom moved and the spins started along c. All the others leave it out. With Pa to Cm we haven't tested the coupling's effect on the formation energy against measurement, and it can differ much between functionals and between programs.", "The hull is built from a list of measured and predicted phases of these elements, in the same method. Most of those were relaxed by a learned potential and then loosely by DFT, which in a few left the potential's cell as it was.", "In our tests the cohesive energies of 22 transition metals missed by 0.4 eV per atom on average, and a compound carries its elements' errors in proportion.", "In our tests the cohesive energies of Th to Cm missed by up to 1 eV per atom.", "The states at the Fermi level are averaged over about 0.1 eV.", "Our list of phases has no other structure of this formula, so none was compared.", "A partly filled 5f shell has several states in r²SCAN, and a calculation can end in one that is up to 0.1 eV per atom above the lowest, with another gap and another ranking of the magnetic orders. In our tests, r²SCAN's volumes for metals with moments on uranium ran from 4% too small to 7% too large.", "The moments on uranium are the spins alone, without the orbital moment, which opposes the spin and is usually as large or larger. The real moments on uranium, and their order, may be quite different, and in many such metals they vanish.", "Uranium has no stable isotope, so this crystal is radioactive.", "DFT can miss strong correlation in the 5f bands of uranium, so the real states at the Fermi level may be quite different.", "r²SCAN can give a metal moments that are too large, or that the real one lacks, and can choose the wrong order."], "structure": {"cell": {"a": 4.364, "b": 8.994, "c": 7.011}, "sites": [["U", "4c", 0, 0.0533, 0.25], ["Mn", "4c", 0, 0.8293, 0.25], ["Al", "8f", 0, 0.3488, 0.0505]], "relaxed_in": "r²SCAN", "before_relaxation": {"source": "a calculated one from the Open Quantum Materials Database", "space_group": "Cmcm", "cell": {"a": 4.316, "b": 8.991, "c": 7.02}, "sites": [["U", "4c", 0, 0.058, 0.25], ["Mn", "4c", 0, 0.8256, 0.25], ["Al", "8f", 0, 0.3512, 0.0507]]}}, "values": {"formation_energy_eV_per_atom": -0.279, "energy_above_hull_meV_per_atom": 0, "cohesive_energy_eV_per_atom": 4.25, "band_gap_eV": 0.0, "states_at_fermi_level_per_eV_per_atom": 0.87, "unenhanced_sommerfeld_coefficient_mJ_per_K2_per_mol_of_atoms": 2.05, "density_g_per_cm3": 8.37, "volume_Å3_per_atom": 17.2, "magnetic_order": "ferrimagnetic", "kind_of_order_is_decided_in_this_method": true, "net_moment_μB_per_formula_unit": 1.18, "formation_energy_with_spin_orbit_eV_per_atom": -0.287, "band_gap_with_spin_orbit_eV": 0.0, "states_at_fermi_level_with_spin_orbit_per_eV_per_atom": 0.86, "dimensions_of_bonding": 3, "is_polar": false, "nearest_neighbours_Å": {"U–Mn": 2.01, "Mn–Al": 2.6}, "neighbours": {"U": "3 Mn (1 at 2.01 and 2 at 3.31 Å), 10 Al (2 at 3.00, 4 at 3.16 and 4 at 3.18 Å) and 2 U at 3.63 Å", "Mn": "3 U (1 at 2.01 and 2 at 3.31 Å) and 6 Al (4 at 2.60 and 2 at 2.65 Å)", "Al": "3 Mn (2 at 2.60 and 1 at 2.65 Å), 4 Al (1 at 2.80, 1 at 2.81 and 2 at 2.90 Å) and 5 U (1 at 3.00, 2 at 3.16 and 2 at 3.18 Å)"}, "lowest_mixture_of_other_formulas": [{"formula": "MnAl", "space_group": "P4/mmm", "share_of_atoms": 0.5, "formation_energy_eV_per_atom": -0.324, "structure_is_from": "the Materials Project"}, {"formula": "UAl2", "space_group": "P6_3/mmc", "share_of_atoms": 0.375, "formation_energy_eV_per_atom": -0.279, "structure_is_from": "the Materials Project"}, {"formula": "U", "share_of_atoms": 0.125}], "energy_above_that_mixture_meV_per_atom": -12}, "notes_on_the_results": {"notes": ["The formation energy is relative to α-U, antiferromagnetic δ-Mn (lower in r²SCAN than its usual form) and fcc Al.", "The relaxed crystal is itself among the listed phases, one from OQMD."]}, "run_times": {"relaxation_and_ground_state": ["The learned potential PET-OMat, first guess at the structure, which DFT may not use (8 atoms): 7 s on 4 vCPUs (AMD EPYC).", "r²SCAN single point, 2 runs (8 atoms, spin-polarised): 39 s (72 k-points) and 81 s (240 k-points, light settings) on 4 vCPUs (Intel Xeon).", "r²SCAN relaxation, 7 runs (8 atoms): from 43 s (400 k-points, 8 steps) to 4.5 min (847 k-points, spin-polarised, 7 steps) on 16 vCPUs, summing to 14 min.", "r²SCAN single point, 13 runs (8 atoms, light settings): from 13 s (240 k-points) to 40 s (240 k-points, spin-polarised) on 4 vCPUs (Intel Xeon), summing to 6.2 min.", "r²SCAN single point, 17 runs (spin-polarised): from 8 s to 39 s (both of those: 16 atoms, 120 k-points, light settings) on 16 vCPUs, summing to 5.5 min.", "r²SCAN single point with band energies, 2 runs (8 atoms, 847 k-points, bands at 292 k-points, spin-polarised): 24 to 27 s each on 16 vCPUs (Intel Xeon).", "r²SCAN single point with band energies (8 atoms, 847 k-points, bands at 292 k-points, spin-polarised): 3.1 min on 16 vCPUs (Intel Xeon).", "r²SCAN single point with density of states (8 atoms, 196 k-points, 1,568-point k-mesh for the density of states, spin-polarised): 20 s on 16 vCPUs (Intel Xeon).", "r²SCAN+SOC single point with density of states (8 atoms, 196 k-points, 1,568-point k-mesh for the density of states): 62 s on 16 vCPUs (Intel Xeon).", "Together these used 7.2 vCPU-hours."]}}